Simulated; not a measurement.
{"formula": "Tm2Au2Sn", "space_group": "P4_2/mnm", "property": "electric field gradients and quadrupole couplings", "method": {"name": "r²SCAN", "program": "our DFT code", "known_error": "These runs use's own PAW data, which differ from the ground state's."}, "notes": ["The gradients are for atoms at rest. Vzz is the tensor's principal value of largest size. A coupling is the size of eQVzz/h, for the isotope's tabulated quadrupole moment Q (Stone, IAEA, INDC(NDS)-0833, 2021). A site's number counts its element's sites in the structure's order.", "Spin–orbit coupling is left out, which can move the gradients at and beside Au and Sn. In our tests it moved some heavy elements' by next to nothing, and Bi's in Bi₂Se₃ by over half.", "In our tests on five metals of lanthanides with 4f in the core, each relaxed in both codes, our DFT code's and VASP's gradients at atoms other than the lanthanide and Pt differed by up to a quarter, and small ones and their asymmetries by more.", "Any hyperfine field from the 4f moments of Tm is left out.", "The remaining notes are on the crystal's structure and ground state.", "Tm is calculated as trivalent, with its 4f electrons held in the core, so their moment and levels are left out. Its PAW file is pslibrary's, regenerated with an added f projector that was set by agreement with VASP.", "The ground state's values with spin–orbit coupling are our DFT code's without it, plus the changes that VASP finds in r²SCAN, since our DFT code can't add it with our PAW files that hold 4f electrons in the core."], "caution": "Some of these results are doubtful; see the notes after them.", "structure": {"cell": {"a": 7.775, "c": 7.37}, "sites": [["Tm", "4f", 0.1567, 0.1567, 0], ["Tm", "4g", 0.3172, 0.6828, 0], ["Au", "8j", 0.3716, 0.3716, 0.2222], ["Sn", "4d", 0, 0.5, 0.25]], "relaxed_in": "r²SCAN", "starting_structure": "a calculated one from the Materials Project"}, "values": {"sites": {"Tm1": {"Vzz_1e21_V_per_m2": null}, "Tm2": {"Vzz_1e21_V_per_m2": null}, "Au": {"Vzz_1e21_V_per_m2": 8.95, "asymmetry": 1.0, "isotope": "197Au", "quadrupole_coupling_size_MHz": 118, "highest_NQR_line_MHz": 68.2}, "Sn": {"Vzz_1e21_V_per_m2": 4.5, "asymmetry": 0.0}}}, "ground_state": {"method": "r²SCAN", "program": "our DFT code", "energy_above_hull_meV_per_atom": 36, "magnetic_order_without_4f_moments": "none"}, "notes_on_the_results": {"notes": ["In 10²¹ V/m², Vzz comes out as +14.9 (asymmetry 0.84) at Tm1 and −16.2 (asymmetry 0.86) at Tm2. That isn't given as a value, since the 4f electrons are frozen as a round shell, which leaves out their own gradient.", "At Au, a coarser mesh of k-points changes the gradient by 6%.", "By Löwdin's projections in our DFT code, Au's d orbitals hold 9.55 electrons, and dxy + dx²−y² − (dxz + dyz)/2 − dz² is −0.01, with z along the axis of Vzz. These counts move charge from anions to cations, so they compare only between sites with like neighbours, and to about 0.03 electron. A positive imbalance makes Vzz more positive, but uneven p orbitals, which aren't counted, often outweigh it.", "The gradient at Au is less sure than the known error says. Those of linear gold(I) were 11 to 38% too small, and those of square-planar gold(III) up to 1.9 mm/s off, most of all where the measured one is near zero.", "At Sn, a coarser mesh of k-points may change the gradient by up to a quarter, or by 0.04 × 10²¹ V/m² where it is small.", "Where the asymmetry is near 1, Vzz's sign and axis say little."]}, "run_times": {"this_property": ["Our DFT code, r²SCAN single point with electric field gradients (20 atoms, 384 k-points): 76 s on 4 vCPUs (Intel Xeon).", "Our DFT code, r²SCAN single point with electric field gradients on a coarser k-mesh as a check (20 atoms, 200 k-points): 46 s on 4 vCPUs (Intel Xeon).", "Our DFT code, r²SCAN single point (20 atoms, 200 k-points): 25 s on 16 vCPUs (AMD EPYC).", "Together these used 15 vCPU-minutes."]}}